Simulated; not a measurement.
{"formula": "C12H6O4S4", "space_group": "P2_1/c", "property": "Bader charges", "method": {"name": "r²SCAN+rVV10, with Bader's analysis of the density", "program": "our DFT code", "known_error": "In our tests on over 100 crystals, our DFT code's and VASP's mean charges of an element differed by 0.01 e in the median, and by about 0.3 e at most, in perchlorates, where our DFT code's match a calculation with all the electrons."}, "notes": ["Sites are numbered by element in the order of the structure's list, and are given only where an element's atoms differ by 0.05 e or more.", "A Bader charge is not an oxidation state: in a salt it's usually smaller, and in an alloy it also counts how the atoms share the space.", "Our own script averages the atoms' charges, and gives any maximum of the density on a bond between two like atoms of a non-metal or metalloid to those atoms."], "caution": "The crystal's structure or ground state is in some doubt; see the notes after the results.", "values": {"mean_charges_e": {"C": -0.12, "H": 0.13, "O": -1.36, "S": 1.53}, "charges_of_unlike_sites_e": {"C1": -0.16, "C2": -0.21, "C3": 0.04, "C4": 0.05, "C5": -0.21, "C6": -0.25, "S1": 2.66, "S2": 0.41}, "mean_basin_volumes_Å3": {"C": 11.3, "H": 5.9, "O": 18.7, "S": 15.5}}, "structure": {"cell": {"a": 6.516, "b": 16.136, "c": 6.079, "beta": 103.06}, "sites": [["C", "4e", 0.0443, 0.0277, 0.0875], ["C", "4e", 0.0827, 0.1306, 0.4178], ["C", "4e", 0.1045, 0.177, 0.6167], ["C", "4e", 0.2485, 0.0441, 0.1892], ["C", "4e", 0.2687, 0.1013, 0.3741], ["C", "4e", 0.3142, 0.1828, 0.7235], ["H", "4e", 0.0228, 0.7041, 0.8202], ["H", "4e", 0.3827, 0.2136, 0.8806], ["H", "4e", 0.3828, 0.0157, 0.1427], ["O", "4e", 0.2247, 0.6549, 0.4446], ["O", "4e", 0.2644, 0.5392, 0.1917], ["S", "4e", 0.1269, 0.5912, 0.2879], ["S", "4e", 0.4774, 0.1325, 0.5816]], "relaxed_in": "r²SCAN+rVV10", "starting_structure": "a measured one from the Crystallography Open Database"}, "ground_state": {"method": "r²SCAN+rVV10", "program": "our DFT code", "energy_above_hull_meV_per_atom": 358, "magnetic_order": "none"}, "notes_on_the_results": {"notes": ["The remaining notes are on the crystal's structure and ground state.", "In our tests on crystals of molecules, so narrow a gap in r²SCAN+rVV10 was typically 25 to 40% narrower than HSE06's, which may itself be too narrow."]}, "run_times": {"this_property": ["Our DFT code, r²SCAN+rVV10 single point with Bader charges (52 atoms, 72 k-points): 27 s on 16 vCPUs (AMD EPYC)."]}}